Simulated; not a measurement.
{"formula": "Cs2BaSn2Se4", "space_group": "C2/m", "property": "spin–orbit splittings at the band edges", "method": {"name": "r²SCAN with spin–orbit coupling", "program": "dft", "known_error": "In our tests on 11 semiconductors with no atom heavier than tellurium, r²SCAN's split-off energies were typically 5% under the measured ones (in Carrier and Wei, arXiv:cond-mat/0403409), while its gaps are usually too narrow, and its spin splittings have had only one test against measurement (Sakano et al., arXiv:1205.3005)."}, "notes": ["The bands, and so the gap, were made self-consistent with spin–orbit coupling, with no atom moved.", "The crystal has an inversion, which with time reversal keeps every level twofold, so no band's spins are split.", "Coordinates of k are in the reciprocal axes of the conventional cell."], "caution": "The crystal's structure or ground state is in some doubt; see the notes after the results.", "structure": {"cell": {"a": 18.639, "b": 4.282, "c": 9.143, "beta": 118.42}, "sites": [["Cs", "4i", 0.1165, 0, 0.54], ["Ba", "2a", 0, 0, 0], ["Sn", "4i", 0.3014, 0, 0.9501], ["Se", "4i", 0.1929, 0, 0.243], ["Se", "4i", 0.449, 0, 0.2055]], "relaxed_in": "r²SCAN+rVV10", "starting_structure": "a calculated one from the Alexandria database"}, "values": {"r²SCAN_gap_without_the_coupling_eV": 0.99, "r²SCAN_gap_with_the_coupling_eV": 0.97, "valence_top_at": "near k = (0.04, 0.1, 0)", "conduction_bottom_at": "Γ", "valence_spin_splitting_meV": 0, "valence_spin_splitting_coefficient_α_eV_Å": 0, "conduction_spin_splitting_meV": 0, "conduction_spin_splitting_coefficient_α_eV_Å": 0}, "ground_state": {"method": "r²SCAN+rVV10", "program": "dft", "energy_above_hull_meV_per_atom": 30, "magnetic_order": "none"}, "notes_on_the_results": {"notes": ["Without the coupling, neither edge is a threefold level that lies clear of the other bands, so no split-off energy is given.", "The remaining notes are on the crystal's structure and ground state.", "At its size, the gap in r²SCAN+rVV10 is typically 20 to 40% too narrow, by our tests, and can be under half the real one."]}, "run_times": {"this_property": ["r²SCAN single point, 2 runs (9 atoms): 10 s (36 k-points) and 23 s (135 k-points) on 4 vCPUs (Intel Xeon).", "r²SCAN single point with band energies (9 atoms, 36 k-points, bands at 86 k-points): 14 s on 16 vCPUs (Intel Xeon).", "r²SCAN single point with band energies, 2 runs (9 atoms, 36 k-points): 13 s (bands at 20 k-points) and 13 s (bands at 15 k-points) on 4 vCPUs (Intel Xeon).", "r²SCAN+SOC single point with band energies (9 atoms, 36 k-points, with a search for the band edges over many further k-points): 14 s on 16 vCPUs (Intel Xeon).", "Together these used 11 vCPU-minutes."]}}